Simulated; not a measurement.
{"formula": "Cs2NiPu3O12", "space_group": "R-3m", "property": "lattice thermal conductivity", "of": {"temperature_K": 300}, "method": {"name": "harmonic phonons by finite displacements in r²SCAN", "program": "The DFT code for the forces and phonopy 4.13 for the interpolation, with our own scripts for the force constants and sums"}, "notes": ["Its magnetic state has less symmetry than its space group, as has any distortion that comes with it, which can split modes, and where it makes two kinds of one named point, the softer is listed.", "The vibrations are calculated without spin–orbit coupling, which can shift them with such heavy atoms.", "We haven't tested the vibrations of any compound of Np, Pu, Am or Cm against measurement.", "The remaining notes are on the crystal's structure and ground state.", "A partly filled 5f shell has several states in r²SCAN, and a calculation can end in one that is up to 0.1 eV per atom above the lowest, with another gap and another ranking of the magnetic orders.", "r²SCAN puts the filled 5f levels of plutonium too high and the empty ones too low, so the real gap may be much wider than r²SCAN's, as it was by 1.5 to 2 eV in our tests of three dioxides.", "With spin–orbit coupling a gap in r²SCAN is usually too narrow, so it needn't be nearer the real one than the gap without.", "r²SCAN can choose the wrong magnetic order, or give one to a crystal that really has none."], "caution": "Some of these results are doubtful; see the notes after them.", "values": {"conductivity_W_per_m_K": null}, "structure": {"cell": {"a": 7.805, "c": 17.255}, "sites": [["Cs", "6c", 0, 0, 0.3744], ["Ni", "3a", 0, 0, 0], ["Pu", "9d", 0.5, 0, 0.5], ["O", "18h", 0.1229, 0.8771, 0.9355], ["O", "18h", 0.1294, 0.8706, 0.1955]], "relaxed_in": "r²SCAN", "starting_structure": "a calculated one from the Alexandria database"}, "ground_state": {"method": "r²SCAN", "program": "dft", "energy_above_hull_meV_per_atom": 42, "magnetic_order": "ferromagnetic"}, "notes_on_the_results": {"notes": ["No conductivity was calculated, since the Boltzmann equation needs every phonon to be real.", "Harmonic force constants are symmetric, but those from this crystal's frozen waves depart from that by up to 0.41 eV/Å², where under 0.01 is usual. So the waves' forces are unsound, perhaps because the electrons didn't keep one state as the atoms moved, and they don't show whether the crystal would distort. None of the spectrum's numbers counts as a value.", "There are imaginary modes at 6 of the 6 wavevectors that were calculated. The lowest calculated mode is 595i cm⁻¹ at Γ. It has 100% of its kinetic energy on O. O moves furthest.", "In a magnet with a gap, an imaginary mode of over half the spectrum's highest frequency may mean that the electrons' calculated state is itself unstable, or nearly so, to another order of charges or orbitals. Its size may then be far off, and it needn't show that the real crystal distorts.", "The remaining notes are on the crystal's structure and ground state.", "The ground state's moments on plutonium are the spins alone, without the orbital moments that spin–orbit coupling brings. The real moments on plutonium, and their order, may be quite different, or they may vanish.", "A distortion to a lower symmetry strains the crystal by up to 1.1% and shifts atoms by up to 0.07 Å, which is averaged out in the structure that is given."], "on_the_method": {"known_error": "This calculation's forces are unsound, so the errors that the method had in our tests don't apply to it."}}, "run_times": {"this_property": ["r²SCAN single point, 54 runs (spin-polarised): from 89 s to 30 min (both of those: 18 atoms, 192 k-points) on 16 vCPUs, summing to 14 h.", "r²SCAN single point, 93 runs (36 atoms, 96 k-points, spin-polarised): 11 to 34 min each on 32 vCPUs (Intel Xeon), summing to 33 h.", "r²SCAN single point, with its SCF unconverged, 18 runs (36 atoms, 96 k-points, spin-polarised): 30 to 82 min each on 16 vCPUs (Intel Xeon), summing to 13 h.", "PBEsol+U single point, 4 runs (spin-polarised): from 33 s (18 atoms, 5×5×5 k-mesh) to 2.4 min (36 atoms, 75 k-points) on 16 vCPUs (Intel Xeon), summing to 5.3 min.", "PBEsol+U search for the lowest filling of the orbitals (36 atoms, 4 k-points, spin-polarised, light settings): 13 min on 4 vCPUs (Intel Xeon).", "PBEsol+U relaxation (36 atoms, 24 k-points, spin-polarised, 7 steps): 6.5 min on 16 vCPUs (Intel Xeon).", "PBEsol+U single point with band energies, 2 runs (18 atoms, 5×5×5 k-mesh, spin-polarised): 73 s (bands at 37 k-points) and 2.5 min (bands at 93 k-points) on 16 vCPUs (Intel Xeon).", "PBEsol+U DFPT permittivity and Born charges with their ground state (18 atoms, 75 k-points, 6×6×6 k-mesh for the field's response in a reduced basis, spin-polarised): 6.5 min on 16 vCPUs (Intel Xeon).", "phonopy, phonon spectrum and thermal properties from given force constants (18 atoms): 7 s on 4 vCPUs (AMD EPYC).", "phonopy, phonon density of states from given force constants (18 atoms): 4 s on 4 vCPUs (AMD EPYC).", "Together these used 1496 vCPU-hours."]}}